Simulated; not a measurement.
{"subject": "A step of wet etching: the Ge–Si bond of GeH(SiH₃)(OH)–SiH₃, attacked in water by HF with H₃O⁺, with 3 further water molecules", "context": "The cluster is a free molecule that stands for one site of SiGe, with no lattice to hold it. The etchant is met in acidified HF. Clusters and etchants are crossed systematically, so this needn't be a workable etch, and one step's rate isn't a film's etch rate.", "cluster_smiles": "[OH][GeH:1]([SiH3])[SiH3:2]", "etchant_smiles": "[FH:3].[OH3+]", "numbered_atoms": "1 is the centre, 2 leaves it, and 3 or an atom like it attacks. Protons on N, O, S and halogens are free to move, so the names are of the starting forms.", "total_charge": 1, "method": {"search": "A learned potential (OrbMol-v2), with a correction for the solvent that we fitted to DFT, searched at random for the complexes, intermediates and saddles, with protons passing directly or by way of the other molecules. It kept only paths on which the named etchant breaks the named bond, though a water may bind the centre too, and which leave the cluster's other bonds whole. So an attack by another of the molecules, on another bond or on a capping group may be faster. Most of that search ran on a quicker network that we taught to copy the potential, which then refined the lowest. All structures are closed shells, so no path by way of radicals, or of the solid's own electrons and holes, was searched.", "structures_and_vibrations": "B3LYP-D4 in PySCF, in a C-PCM continuum of water with SMD's radii (but at least 2 Å for metals), then converged the lowest candidates, followed each saddle downhill to both its ends by relaxations in short steps, and gave the vibrations, by differences of its forces. Its basis is def2-SVP on H to F, and def2-TZVP on heavier atoms without the main groups' f functions, with diffuse functions on N, chalcogens and halogens. Every structure, vibration and energy here is from DFT or beyond. ", "energies": "Final energies are single points by PySCF, in the def2-TZVPD basis with density fitting, in SMD's continuum of water at 25 °C, with SMD18's radii for Br and I and at least 2 Å for each metal. Elements past Kr have def2's scalar-relativistic core potentials, and there is no other relativity, no spin–orbit coupling and no counterpoise correction. The second continuum is C-PCM, with 1.2 times the van der Waals radii (1.32 Å for H, and at least 2.4 Å for metals) and no surface tensions. The values in a vacuum are on the same structures. There most ions with two or more negative charges don't bind their last electrons, which only the basis holds in. CCSD(T) is a composite estimate of its basis limit in a vacuum, with ωB97M-V's solvation energy added: Hartree–Fock in quadruple zeta, MP2's correlation extrapolated from triple and quadruple zeta (both by PySCF), and Psi4's DLPNO-CCSD(T) less its local MP2 in triple zeta, with its normal cut-offs, but for a tight one on pairs and looser ones on triples. The bases are jun-cc-pV(n+d)Z for H, B to F and Al to Cl, cc-pwCVnZ for the d block, and aug-cc-pwCVnZ less its highest diffuse shell for the heavier p block, with core potentials from Cu on. The d block's outer cores and the heavier p block's d shells are correlated, and other cores are frozen. On 14 small reactions of ours, the local approximation was 0.014 eV (0.6% of their mean size) from canonical CCSD(T) on average, and at most 0.04 eV (3%), and bound every complex a little too weakly.", "charges_and_bond_orders": "Charges, Wiberg's bond orders (both in intrinsic atomic orbitals) and frontier levels are ωB97M-V's in SMD. Atoms are numbered by their lines in that point's own structure, and angles are in degrees.", "free_energies": "A free energy adds to each method's energy the zero-point and thermal terms of a rigid rotor and harmonic oscillator, with Grimme's free-rotor entropy for soft modes, at 1 mol/L. Each state is the lowest arrangement that was found for it, with no symmetry number or entropy of conformers, so values are for one bond. Changes of conformer and of hydrogen bonds, the moves of protons away from an intermediate's centre or within the reactants' and products' complexes, and a metal's uptake of water are all taken to be fast.", "barriers_and_rates": "The barrier is the largest rise in free energy along the path, from the separate reactants, their complex, or any intermediate that is reached before that rise's top. B3LYP-D4, with estimated thermal terms, judges which minima off the path are so reached. But where such a minimum seemed deep enough to raise the barrier, and its way in lay within about 30 kJ/mol of that top, ωB97M-V at 25 °C settles it for all methods. Every method's barrier is along the path that is lowest by ωB97M-V, which needn't be its own lowest. Rates are Eyring's, with no tunnelling or recrossing. The continuum is that of pure water at 25 °C at every temperature, which is a rough stand-in for a hot or concentrated bath, and its own entropy is counted in the energy. Bringing molecules together costs a gas's entropy here, so a barrier from the separate reactants probably grows too fast with temperature, by roughly 15 kJ/mol in 100 K, and these rates give no reliable activation energy."}, "known_errors": "These calculations missed their check against measurements, in every method. On 31 measured rates of molecules in water, ωB97M-V's barriers are 13 kJ/mol (17%) off on average, which is over a hundredfold in rate. It orders 49 of 53 clearly different pairs of molecules' rates rightly, but its differences are about as far off as the measured ones are large. Against 19 etch rates of Si, Ge and their compounds, each taken as one site's barrier, it's 27 kJ/mol (30%) off, and orders only 16 of 21 clear pairs rightly, so it doesn't predict selectivities. Its 22 activation energies are 30 kJ/mol (51%) too low on average. No molecule tested an oxidation, fluoride's attack on Si, or any bond of Si or Ge but Si–O, and nothing tested HfO₂, ZrO₂, a low-k film or any III–V compound but AlN. For bonds of Ge, ωB97M-V rightly makes SiGe slower than Si in TMAH, but with a barrier 40 kJ/mol (46%) too high. That of Ge in H₂O₂ is 57 (83%) too high, which wrongly makes it slower than Si there, though it really etches far faster. In our own tests, three new searches in place of the one, with an earlier and less thorough way of following them up, moved 102 barriers by 4 kJ/mol (6%) on average, 13 of them by over 10, and by at most 26. Converging and vibrating the structures again in a triple-zeta basis on every atom moved 21 smaller cases' barriers by 1.2 kJ/mol (1.4%) on average, and by at most 4. The forces leave out the grid's response. Adding it, on a finer grid, moved 34 structures' free energies by 0.3 kJ/mol on average (0.4% of a typical barrier), and by at most 3.", "separate_reactants": {"about": "The zero of every level is the cluster alone at 1 mol/L, and the etchant together with its waters at 1 mol/L, each in the continuum. That leaves out the coming together of HF and H₃O⁺ from a dilute bath, whose free energy is +21 kJ/mol by ωB97M-V at 1 mol/L, from three waters round each.", "cluster": {"centre": "Ge2", "centre's_charge": 0.5, "centre's_neighbours": [{"atoms": "Ge2–Si4", "group": "SiH₃, which leaves", "length_ang": 2.402, "bond_order": 0.96, "charge": 0.42}, {"atoms": "Ge2–O1", "group": "OH", "length_ang": 1.845, "bond_order": 0.73, "charge": -0.89, "hydrogen_bonds_accepted": 0, "angle_from_the_leaving_atom": 108}, {"atoms": "Ge2–Si3", "group": "SiH₃", "length_ang": 2.402, "bond_order": 0.96, "charge": 0.42, "angle_from_the_leaving_atom": 115}, {"atoms": "Ge2–H6", "group": "H", "length_ang": 1.542, "bond_order": 0.95, "charge": -0.08, "angle_from_the_leaving_atom": 112}], "highest_filled_eV": -9.269, "lowest_empty_eV": 0.856}, "etchant_with_its_waters": {"molecules": "HF + H₃O⁺ + 3 H₂O", "highest_filled_eV": -12.274, "imaginary_modes_counted_as_real_per_cm": ["30i"]}}, "mechanism": "direct: no adduct of the new group was found to lie on the path", "lowest_path_found": [{"point": "the reactants' complex", "molecules": "GeSi₂H₈O + HF + H₃O⁺ + 3 H₂O", "free_energy_at_25_C_kJ_per_mol": {"ωB97M-V": 10.0, "PBE0-D3(BJ)": 7.0, "r²SCAN-D4": 12.3, "LC-ωPBE-D3(BJ)": 8.7}, "energy_without_thermal_terms_by_ωB97M-V_kJ_per_mol": -49.8, "centre": "Ge2", "centre's_charge": 0.46, "centre's_neighbours": [{"atoms": "Ge2–Si4", "group": "SiH₃, which leaves", "length_ang": 2.4, "bond_order": 0.97, "charge": 0.45}, {"atoms": "Ge2–O1", "group": "OH", "length_ang": 1.884, "bond_order": 0.66, "charge": -0.77, "hydrogen_bonds_accepted": 2, "angle_from_the_leaving_atom": 105}, {"atoms": "Ge2–Si3", "group": "SiH₃", "length_ang": 2.397, "bond_order": 0.98, "charge": 0.44, "angle_from_the_leaving_atom": 116}, {"atoms": "Ge2–H11", "group": "H", "length_ang": 1.544, "bond_order": 0.94, "charge": -0.07, "angle_from_the_leaving_atom": 113}]}, {"point": "saddle 1", "what": "Between the two ends of its descents, Ge2–F5 forms, Ge2–Si4 breaks, H18 moves from O8 to O6, H19 moves from F5 to O8 and H21 moves from O6 to Si4.", "unstable_mode_per_cm": "258i", "that_mode_mostly_changes": ["Si4–H21", "O6–H21"], "free_energy_at_25_C_kJ_per_mol": {"ωB97M-V": 152.8, "PBE0-D3(BJ)": 153.8, "r²SCAN-D4": 152.3, "LC-ωPBE-D3(BJ)": 164.2}, "energy_without_thermal_terms_by_ωB97M-V_kJ_per_mol": 96.0, "centre": "Ge2", "centre's_charge": 1.0, "centre's_neighbours": [{"atoms": "Ge2–Si4", "group": "SiH₃, which leaves", "length_ang": 3.285, "bond_order": 0.15, "charge": -0.12}, {"atoms": "Ge2–O1", "group": "OH₂", "length_ang": 1.884, "bond_order": 0.61, "charge": -0.68, "hydrogen_bonds_accepted": 0, "angle_from_the_leaving_atom": 95}, {"atoms": "Ge2–Si3", "group": "SiH₃", "length_ang": 2.397, "bond_order": 0.94, "charge": 0.47, "angle_from_the_leaving_atom": 82}, {"atoms": "Ge2–F5", "group": "F", "length_ang": 1.815, "bond_order": 0.57, "charge": -0.61, "hydrogen_bonds_accepted": 0, "angle_from_the_leaving_atom": 165}, {"atoms": "Ge2–H11", "group": "H", "length_ang": 1.527, "bond_order": 0.92, "charge": -0.06, "angle_from_the_leaving_atom": 65}], "other_changing_bonds": [{"atoms": "Si4–H21", "length_ang": 2.042, "bond_order": 0.34}, {"atoms": "O6–H21", "length_ang": 1.108, "bond_order": 0.53}]}, {"point": "the products' complex", "molecules": "GeSiH₅OF + SiH₄ + H₃O⁺ + 3 H₂O", "free_energy_at_25_C_kJ_per_mol": {"ωB97M-V": -16.1, "PBE0-D3(BJ)": 4.5, "r²SCAN-D4": -5.3, "LC-ωPBE-D3(BJ)": -3.1}, "energy_without_thermal_terms_by_ωB97M-V_kJ_per_mol": -75.2, "centre": "Ge2", "centre's_charge": 1.05, "centre's_neighbours": [{"atoms": "Ge2–Si4", "group": "SiH₄, which leaves", "length_ang": 4.435, "bond_order": 0, "charge": 0.57}, {"atoms": "Ge2–O1", "group": "OH", "length_ang": 1.797, "bond_order": 0.8, "charge": -0.83, "hydrogen_bonds_accepted": 1}, {"atoms": "Ge2–Si3", "group": "SiH₃", "length_ang": 2.402, "bond_order": 0.94, "charge": 0.44}, {"atoms": "Ge2–F5", "group": "F", "length_ang": 1.836, "bond_order": 0.54, "charge": -0.56, "hydrogen_bonds_accepted": 1}, {"atoms": "Ge2–H11", "group": "H", "length_ang": 1.531, "bond_order": 0.93, "charge": -0.07}]}], "barrier": {"at_25_C_kJ_per_mol": {"ωB97M-V": 152.8, "PBE0-D3(BJ)": 153.8, "r²SCAN-D4": 152.3, "LC-ωPBE-D3(BJ)": 164.2, "ωB97M-V in C-PCM": 168.3}, "range_over_the_methods_kJ_per_mol": 16.0, "that_range_as_percent_of_ωB97M-V's_barrier": 10, "by_ωB97M-V_it_runs": "from the separate reactants to saddle 1", "its_parts_by_ωB97M-V_kJ_per_mol": {"energy_in_a_vacuum": 126.1, "the_continuum": -30.1, "zero_point_energy": 3.1, "thermal_enthalpy": 1.2, "minus_T_times_entropy": 52.5}, "the_same_rise_by_the_structures'_B3LYP-D4_kJ_per_mol": 160.5}, "rates": [{"celsius": 25, "barrier_by_ωB97M-V_kJ_per_mol": 152.8, "log10_of_the_rate_per_second_with_1_mol_per_L_of_etchant_with_its_parts_together": {"ωB97M-V": -14.0, "PBE0-D3(BJ)": -14.1, "r²SCAN-D4": -13.9, "LC-ωPBE-D3(BJ)": -16.0, "ωB97M-V in C-PCM": -16.7}}, {"celsius": 80, "barrier_by_ωB97M-V_kJ_per_mol": 162.6, "log10_of_the_rate_per_second_with_1_mol_per_L_of_etchant_with_its_parts_together": {"ωB97M-V": -11.2, "PBE0-D3(BJ)": -11.3, "r²SCAN-D4": -11.1, "LC-ωPBE-D3(BJ)": -12.9, "ωB97M-V in C-PCM": -13.5}}], "other_minima": [{"point": "intermediate 1", "what": "an adduct", "molecules": "GeSi₂H₉OF + H₃O⁺ + 3 H₂O", "free_energy_at_25_C_kJ_per_mol": {"ωB97M-V": 6.2, "PBE0-D3(BJ)": 15.3, "r²SCAN-D4": 14.9, "LC-ωPBE-D3(BJ)": 12.2}, "energy_without_thermal_terms_by_ωB97M-V_kJ_per_mol": -55.5, "centre": "Ge2", "centre's_charge": 0.49, "centre's_neighbours": [{"atoms": "Ge2–Si4", "group": "SiH₃, which leaves", "length_ang": 2.393, "bond_order": 0.97, "charge": 0.44}, {"atoms": "Ge2–O1", "group": "OH₂", "length_ang": 2.38, "bond_order": 0.22, "charge": -0.74, "hydrogen_bonds_accepted": 0, "angle_from_the_leaving_atom": 86}, {"atoms": "Ge2–Si3", "group": "SiH₃", "length_ang": 2.392, "bond_order": 0.97, "charge": 0.46, "angle_from_the_leaving_atom": 122}, {"atoms": "Ge2–F5", "group": "F", "length_ang": 1.954, "bond_order": 0.41, "charge": -0.6, "hydrogen_bonds_accepted": 1, "angle_from_the_leaving_atom": 97}, {"atoms": "Ge2–H11", "group": "H", "length_ang": 1.533, "bond_order": 0.94, "charge": -0.07, "angle_from_the_leaving_atom": 118}]}, {"point": "intermediate 2", "what": "an adduct", "molecules": "GeSi₂H₁₁O₂⁺ + HF + 3 H₂O", "free_energy_at_25_C_kJ_per_mol": {"ωB97M-V": 10.8, "PBE0-D3(BJ)": 20.3, "r²SCAN-D4": 23.2, "LC-ωPBE-D3(BJ)": 17.4}, "energy_without_thermal_terms_by_ωB97M-V_kJ_per_mol": -53.2, "centre": "Ge2", "centre's_charge": 0.43, "centre's_neighbours": [{"atoms": "Ge2–Si4", "group": "SiH₃, which leaves", "length_ang": 2.393, "bond_order": 0.97, "charge": 0.47}, {"atoms": "Ge2–O1", "group": "OH₂", "length_ang": 2.125, "bond_order": 0.37, "charge": -0.7, "hydrogen_bonds_accepted": 0, "angle_from_the_leaving_atom": 93}, {"atoms": "Ge2–Si3", "group": "SiH₃", "length_ang": 2.397, "bond_order": 0.97, "charge": 0.46, "angle_from_the_leaving_atom": 123}, {"atoms": "Ge2–O6", "group": "OH₂", "length_ang": 2.283, "bond_order": 0.27, "charge": -0.72, "hydrogen_bonds_accepted": 0, "angle_from_the_leaving_atom": 87}, {"atoms": "Ge2–H11", "group": "H", "length_ang": 1.53, "bond_order": 0.95, "charge": -0.06, "angle_from_the_leaving_atom": 118}]}], "net_reaction": {"about": "That bond's reaction with the neutral reagent, between separate molecules in the continuum with no explicit water, each at 1 mol/L but for water, which is pure. Against eight measured equilibria, ωB97M-V's net reactions are 28 kJ/mol (109%) too favourable for the four in which HF replaces a borate's OH, and 6 (47%) off on average for the rest. Against the NBS tables (Wagman et al., J. Phys. Chem. Ref. Data 11, Suppl. 2, 1982), ωB97M-V in SMD hydrates a lone HF 14 kJ/mol (43%) too weakly, and a water 4 kJ/mol (16%) too strongly, which by itself makes the side with HF too high.", "smiles": "F + [OH][GeH]([SiH3])[SiH3] >> [OH][GeH]([F])[SiH3] + [SiH4]", "free_energy_at_25_C_kJ_per_mol": {"ωB97M-V": -66.9, "PBE0-D3(BJ)": -48.3, "r²SCAN-D4": -63.2, "LC-ωPBE-D3(BJ)": -57.2, "CCSD(T)": -56.2}, "energy_without_thermal_terms_by_ωB97M-V_kJ_per_mol": -56.7}, "other_saddles_or_held_points": {"about": "These are the structures' own B3LYP-D4 energies, with no thermal terms, above the reactants' complex. None is on the paths above.", "list": [{"between": ["the reactants' complex", "intermediate 1"], "is_a_saddle": true, "energy_kJ_per_mol": 11.8, "changing_bonds_ang": ["Ge–F 2.33", "F–H 1.15", "O–H 1.20"]}, {"between": ["the reactants' complex", "intermediate 2"], "is_a_saddle": false, "energy_kJ_per_mol": 27.8, "changing_bonds_ang": ["Ge–O 3.46"]}, {"between": ["the products' complex", "an intermediate with the bond broken and nothing in its place"], "is_a_saddle": false, "energy_kJ_per_mol": 115.6, "changing_bonds_ang": ["Ge–F 3.97"]}, {"between": ["the products' complex", "intermediate 1"], "is_a_saddle": true, "energy_kJ_per_mol": 170.0, "changing_bonds_ang": ["Ge–Si 3.09", "Si–H 2.08", "O–H 1.04", "O–H 1.08", "O–H 1.49"]}, {"between": ["the reactants' complex", "a side reaction's product"], "is_a_saddle": true, "energy_kJ_per_mol": 175.3, "changing_bonds_ang": ["Ge–Si 2.69", "Ge–H 1.90", "Si–F 2.82", "F–H 1.34"]}, {"between": ["the reactants' complex", "an intermediate with the bond broken and nothing in its place"], "is_a_saddle": true, "energy_kJ_per_mol": 180.4, "changing_bonds_ang": ["Ge–Si 2.68", "Si–H 1.78", "F–H 1.34"]}]}, "starts_in_the_search": 8971, "series": ["Ge(SiH₃)–SiH₃, with H or OH on the centre, in which what changes is the number of OH groups on the centre", "GeH(SiH₃)(OH)–SiH₃ with each etchant"], "structures_ang": {"the separate cluster": ["O -0.062 -1.923 1.148", "Ge 0.509 -0.267 0.570", "Si -1.205 1.333 1.089", "Si 1.058 -0.444 -1.761", "H -0.868 -2.200 0.685", "H 1.766 -0.060 1.440", "H -2.443 0.994 0.341", "H -0.759 2.695 0.695", "H -1.500 1.316 2.546", "H -0.163 -0.792 -2.533", "H 1.589 0.853 -2.253", "H 2.079 -1.503 -1.968"], "the reactants' complex": ["O 0.359 1.309 0.306", "Ge -0.914 0.458 1.406", "Si -1.324 -1.601 0.249", "Si -2.760 1.986 1.539", "F 0.111 -0.153 -3.545", "O 2.418 -0.183 -0.097", "O -0.598 1.697 -2.183", "O 1.888 -1.630 -2.131", "O 2.373 -1.607 2.061", "H 0.648 2.162 0.672", "H -0.181 0.261 2.750", "H -0.090 -2.420 0.189", "H -1.798 -1.302 -1.124", "H -2.378 -2.336 0.992", "H -2.293 3.294 2.064", "H -3.795 1.421 2.440", "H -3.325 2.168 0.178", "H -0.211 0.632 -2.960", "H 2.442 -0.762 0.743", "H 1.627 0.454 0.030", "H 2.202 -0.788 -0.908", "H -1.564 1.718 -2.093", "H -0.245 1.586 -1.259", "H 1.222 -1.148 -2.673", "H 1.452 -2.454 -1.863", "H 1.600 -1.311 2.573", "H 3.134 -1.452 2.645"], "saddle 1": ["O 1.065 1.412 0.328", "Ge -0.675 2.059 0.649", "Si -2.131 1.921 -1.250", "Si -1.957 -0.905 1.247", "F -0.173 3.802 0.716", "O -0.014 -1.416 -1.129", "O 1.936 -0.400 1.813", "O 1.420 0.601 -2.142", "O 1.809 -2.693 0.271", "H 1.271 1.168 -0.627", "H -0.903 1.744 2.126", "H -2.153 3.258 -1.891", "H -3.470 1.554 -0.745", "H -1.585 0.906 -2.175", "H -3.075 0.030 1.633", "H -2.719 -2.199 1.062", "H -1.301 -1.142 2.587", "H 0.471 -0.663 -1.576", "H 1.054 1.154 -2.853", "H 0.688 -1.960 -0.648", "H -0.674 -1.007 -0.339", "H 1.914 -1.257 1.323", "H 1.340 -0.522 2.571", "H 2.320 0.362 -2.422", "H 1.414 0.636 0.959", "H 2.628 -2.938 -0.191", "H 1.501 -3.507 0.704"], "the products' complex": ["O 0.163 -2.023 -0.526", "Ge 1.643 -1.097 -0.953", "Si 1.423 0.200 -2.963", "Si 0.370 3.039 0.016", "F 1.761 0.124 0.413", "O 0.137 -0.256 2.487", "O -2.090 0.594 1.655", "O -0.087 -2.741 2.071", "O -2.072 -0.459 -0.879", "H 0.033 -2.642 1.090", "H 2.811 -2.042 -0.653", "H 0.005 0.605 -3.089", "H 2.314 1.377 -2.850", "H 1.829 -0.669 -4.092", "H -0.348 1.966 -0.709", "H 0.438 2.721 1.462", "H -0.362 4.319 -0.167", "H -0.666 -1.511 -0.700", "H -0.790 0.114 2.174", "H 0.066 -1.293 2.425", "H -1.879 0.236 -1.531", "H -2.176 0.225 0.740", "H -2.829 0.220 2.160", "H 1.739 3.183 -0.533", "H 0.655 -3.287 2.377", "H -2.875 -0.897 -1.206", "H 0.787 -0.010 1.780"], "intermediate 1": ["O 0.238 0.010 2.583", "Ge -0.839 -0.851 0.643", "Si -2.092 -2.173 2.194", "Si -1.437 1.413 0.151", "F -1.576 -1.646 -0.983", "O 2.313 1.452 1.674", "O 1.057 0.852 -2.817", "O -0.664 -0.877 -3.178", "O 2.727 0.193 -0.784", "H -0.290 0.557 3.185", "H 0.593 -1.305 0.335", "H -3.235 -2.817 1.500", "H -2.602 -1.298 3.279", "H -1.217 -3.220 2.780", "H -0.218 2.218 -0.108", "H -2.318 1.454 -1.044", "H -2.158 1.982 1.317", "H 2.484 1.066 0.784", "H 2.570 -0.743 -0.572", "H 2.037 2.366 1.500", "H 0.680 1.723 -2.616", "H 0.071 -0.102 -2.998", "H 1.660 0.629 -2.058", "H -1.056 -1.193 -2.289", "H -1.391 -0.500 -3.705", "H 1.011 0.578 2.304", "H 3.653 0.233 -1.075"], "intermediate 2": ["O -0.221 -2.477 -0.733", "Ge 0.458 -0.474 -0.933", "Si -1.704 0.561 -0.958", "Si 1.695 -0.970 -2.921", "F -1.735 -0.304 2.538", "O 1.416 1.597 -0.976", "O -1.500 -2.807 1.507", "O 0.622 2.963 1.221", "O 0.388 0.794 2.848", "H -0.802 -2.801 -1.443", "H 1.175 -0.625 0.411", "H -2.756 -0.448 -0.691", "H -1.912 1.151 -2.305", "H -1.751 1.639 0.058", "H 3.081 -1.352 -2.555", "H 1.039 -2.090 -3.638", "H 1.720 0.236 -3.784", "H -0.832 0.170 2.654", "H -0.715 -2.641 0.139", "H 1.237 2.145 -1.758", "H 1.165 2.154 -0.192", "H -1.015 -3.349 2.149", "H -1.584 -1.921 1.923", "H -0.234 3.394 1.064", "H 1.206 3.664 1.554", "H 0.470 1.596 2.270", "H 1.091 0.193 2.552"]}, "run_times": ["search by a learned potential (OrbMol-v2) plus a model of solvation (27 atoms): 888 s on 32 vCPUs (AMD EPYC).", "convergence of saddles, with the descents to their ends, by B3LYP-D4 in C-PCM water, in PySCF, 6 runs (27 atoms): 301 to 1,626 s each on 8 vCPUs (AMD EPYC, Intel Xeon).", "relaxation of the lowest candidates by B3LYP-D4 in C-PCM water, in PySCF, 6 runs (27 atoms): 245 to 605 s each on 8 vCPUs (AMD EPYC, Intel Xeon).", "vibrations by B3LYP-D4 in C-PCM water, in PySCF, 5 runs (27 atoms): 859 to 1,070 s each on 16 vCPUs (AMD EPYC, Intel Xeon).", "def2-TZVPD single points in PySCF, in four functionals in SMD water, and in ωB97M-V also in C-PCM and a vacuum, 14 runs (2 to 27 atoms): 11 to 994 s each on 4 vCPUs (AMD EPYC, Intel Xeon).", "search by a learned potential (OrbMol-v2) plus a model of solvation, 3 runs (12 to 15 atoms): 15 to 392 s each on 16 vCPUs (AMD EPYC, Intel Xeon).", "relaxation of the lowest candidates by B3LYP-D4 in C-PCM water, in PySCF, 9 runs (2 to 15 atoms): 12 to 165 s each on 4 vCPUs (AMD EPYC, Intel Xeon).", "vibrations by B3LYP-D4 in C-PCM water, in PySCF, 5 runs (2 to 15 atoms): 7 to 311 s each on 4 vCPUs (AMD EPYC, Intel Xeon).", "search by a learned potential (OrbMol-v2) plus a model of solvation, 3 runs (2 to 9 atoms): 11 to 29 s each on 4 vCPUs (AMD EPYC)."]}